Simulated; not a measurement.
{"title": "COF₂ breaking its C–F bond, on bare MgO(100)", "sort": "an etchant's dissociation", "process": "chemical etching, by neutral molecules or atoms in a vacuum, with no ions, light or solvent", "equation": "the surface + COF₂(g) → COF (on 1 Mg and 1 O) + F (on 2 Mg), with the surface's Mg33–O81 parted", "notation": "A star marks an atom that is bound to the rest of the solid, a dot a dangling bond, and (g) one molecule or atom in the gas.", "surface": "bare MgO(100).", "molecules": ["COF₂, carbonyl fluoride"], "series": [{"series": "A molecule breaks one of its bonds on a bare surface (the surface: bare MgO(100))", "what_changes": "the etchant", "here": "COF₂"}, {"series": "A molecule breaks one of its bonds on a bare surface (the etchant: COF₂)", "what_changes": "the surface and its site", "here": "bare MgO(100)"}], "method": {"slab": "The slab was cut from the bulk crystal, with 3 planes, of which the lowest is held. Its back is bare and relaxed. For this record DFT relaxed all but the 32 held atoms of the slab's 96 (Mg₄₈O₄₈), in a periodic cell of 11.87 by 11.87 Å at 90° (1.41 nm²) that is 20 Å high. The cell's sides and the held atoms' places were set beforehand, with our DFT code, another plane-wave PAW code.", "dft": "Plane-wave PAW DFT in VASP 6.6.1, with a cutoff of 500 eV, the Γ point alone, Gaussian smearing of 0.01 eV and a dipole correction. Each gas is one molecule in a box, at the same cutoff. The PAW datasets are VASP's C_GW_new, F_GW_new, Mg and O_GW_new, whose projectors are applied in real space on slabs. Structures were converged on r²SCAN+rVV10's own forces, to 0.03 eV/Å unless a doubt says otherwise, by our optimiser, in which a learned potential only chooses the next point. Each energy is then a single point from a fresh start, with its total moment held at a whole number. Where a closed shell on a slab had orbitals that polarise easily, or a narrow gap, a start with opposed moments was tried too, and a triplet if that won, if the gap was narrow or, in r²SCAN+rVV10, if one atom had filled and empty levels close together. A molecule with a small gap was tried at other total moments. Other methods began from r²SCAN+rVV10's moments, and on a slab kept an open shell's total. The lowest state is given, and that search can miss a lower one. The values in HSE06-D3(BJ), rev-vdW-DF2 and RPBE are such single points on r²SCAN+rVV10's structures, and not those methods' own minima or saddles. RPBE has no dispersion term, so can put a state that dispersion binds, as it does a large adsorbed molecule, far too high. Short launches in RPBE start each run, seed its spins, and print the charges of r²SCAN+rVV10's orbitals, which they then hold still. Their energies and forces, of which VASP can warn, aren't used. HSE06's exact exchange is on VASP's coarser grid (PRECFOCK = Fast), which by an estimate puts about 1% of such cases off by 0.02 to 0.05 eV, or over 10% of a small value.", "search": "Paths were searched with the potential PET-MAD (PET-MAD-S 1.6, learned from r²SCAN without spin), with D3(BJ) added. From 1 choice of reacting atoms it relaxed 108 poses with the bonds half made, tried to climb from 15 of them to saddles, and drove the bonds from 26 other starts, and found 29 paths, repeats included. 3 of the lowest paths were then tried in DFT. The record gives one that runs downhill from the gas if there is one, and otherwise the lowest, preferring those without side reactions. Each saddle has a negative curvature in DFT, and was followed down on both sides. A lower path, or another reaction altogether, may exist. Any barrier between the gas and the path's start wasn't searched for in DFT. Beside those counts, a second search from 29 new starts, with another learned potential, offered DFT two further paths. The lowest product was sought from poses of the whole gas, and then by 208 relaxations in another learned potential, with the fragments set down at random sites or as in like cases' products. DFT relaxed 1 of the forms that those searches gave. The times that are listed leave out those searches' runs on the potentials.", "zero_point_terms": "They are harmonic, from the vibrations of 14 atoms at and around the reacting bonds, with all the others held. DFT's are from central differences of 0.03 Å, which soften the turning of an X–H, so that a free H₂'s or HF's reads up to about 200i cm⁻¹. "}, "known_errors": ["This sort of step hasn't been checked against measurements. Where 17 saddles from the same search were set against experiments, mostly for small molecules on silicon and metals, r²SCAN+rVV10's energy from the gas was off by 0.38 eV on average (70% of their mean size), and too low in 16. These checks, and any counts of repeated searches, are from calculations in our DFT code, another code. The quickest 26 of 28 steps that were searched afresh in both codes had the same sort of outcome, though in one a search found only a part of the path. Their r²SCAN+rVV10 barriers and other energies differed by a mean 0.018 eV (under 2%), and by at most 0.05 eV but for two reaction energies (0.13 and 0.28 eV), whose searches probably found different products. The other 2 weren't compared.", "In a random 44 steps with a whole barrier, a harder search from another seed moved that by a mean 0.04 eV (3%), and lowered no highest saddle by over 0.05 eV, but in two it found only a barrier 0.3 or 0.5 eV (5 or 48%) higher. Of eight with a partial or stray path, it lowered one by 1.05 eV (75% of those barriers' mean). Of 11 with no barrier, it gave a saddle in one. ", "Energies are electronic ones, extrapolated to no smearing, with no zero-point, thermal or entropy terms and no spin–orbit coupling. They hold for this slab and coverage, and the slab's size wasn't varied for this case.", "The usual search tries only some starts, at nearby pairs of sites, so for a dissociation it can miss a much easier route, such as an attack from another side or by a farther atom."], "doubts": ["Some of these results are doubtful; see the notes after them."], "reacting_bonds": {"mechanism_searched": "One C–F bond parts. The halves were drawn towards open atoms of the surface, but are free to end anywhere, or to part further.", "site_and_mechanism": "with F drawn to Mg and C to O", "bonds_to_break": ["F99–C97"], "pairs_that_the_search_drew_together": ["Mg65–F99", "O81–C97"]}, "outcome": "One saddle was found on the path. The path's end is barely a minimum, and would hardly last.", "values": [{"quantity": "barrier, for a later part of the step", "definition": "The energy of the saddle less that of the path's start.", "eV": {"r²SCAN+rVV10": 0.76, "HSE06-D3(BJ)": 0.73, "rev-vdW-DF2": 0.63, "RPBE": 0.31}, "agreement": "The slab's 3 methods with dispersion span 0.13 eV, or 17% of r²SCAN+rVV10's value.", "zero_point_term_to_add_eV": {"r²SCAN+rVV10": 0.0}}, {"quantity": "saddle's energy from the gas, for a later part of the step", "definition": "The energy of the saddle less that of the reactants apart. It's negative where the saddle lies below the gas's level.", "eV": {"r²SCAN+rVV10": -0.78, "HSE06-D3(BJ)": -0.72, "rev-vdW-DF2": -0.64, "RPBE": -0.18}, "agreement": "The slab's 3 methods with dispersion agree on the sign, and span 0.14 eV, or 18% of r²SCAN+rVV10's value. RPBE, without dispersion, has the same sign as r²SCAN+rVV10.", "zero_point_term_to_add_eV": {"r²SCAN+rVV10": 0.03}}, {"quantity": "reverse barrier, for a part of the step", "definition": "The energy of the saddle less that of the path's end.", "eV": {"r²SCAN+rVV10": 0.01, "HSE06-D3(BJ)": 0.01, "rev-vdW-DF2": 0.01, "RPBE": 0.02}, "agreement": "The slab's 3 methods with dispersion span 0.00 eV.", "zero_point_term_to_add_eV": {"r²SCAN+rVV10": 0.0}}, {"quantity": "reaction energy", "definition": "The energy of the path's end less that of the reactants apart. It's negative where the step releases energy. The product is the minimum in which this path ends, and may not be the lowest.", "eV": {"r²SCAN+rVV10": -0.79, "HSE06-D3(BJ)": -0.73, "rev-vdW-DF2": -0.66, "RPBE": -0.21}, "agreement": "The slab's 3 methods with dispersion agree on the sign, and span 0.13 eV, or 16% of r²SCAN+rVV10's value. RPBE, without dispersion, has the same sign as r²SCAN+rVV10.", "zero_point_term_to_add_eV": {"r²SCAN+rVV10": 0.03}}], "notes": ["A separate search over sites and conformers found no product of this equation alone that lies more than 0.05 eV below this path's."], "states": {"about": "All of these are r²SCAN+rVV10's, unless a key names another method. An atom's number is its place in the cell, and a bonded neighbour is any atom within about 1.3 times the sum of the covalent radii, which at a saddle can be a mere contact. Energies count from the surface before the step, with any arriving gas far away. An imaginary wavenumber is from DFT's curvature along a direction that the optimiser's model gave, so its size is roughly a lower limit. Stiff vibrations are the harmonic ones above 1300 cm⁻¹, of the atoms around the reacting bonds alone. A slab's gap and edges are those of the whole thin slab at its k-points, surface states and underside included, so they aren't the material's own. Where a molecule has no bound empty level, its LUMO is a state of its box. The dipole is the whole cell's, and is positive where its positive end is on top. Bader's charges are from VASP's smooth valence density, in basins that critic2 found, and in tests lay up to 0.23 e from those of our DFT code (about 6% of Si's, and 10% of H's). ", "in_order": [{"state": "the surface before the step", "is": "a minimum", "bonded_neighbours_Å": {"Mg65": "O49 2.07, O84 2.10, O93 2.10, O96 2.10, O81 2.10", "O81": "Mg69 2.10, Mg70 2.10, Mg66 2.10, Mg65 2.10, Mg33 2.12"}, "bader_charges_e": {"Mg65": 1.68, "O81": -1.67}, "gap_eV": {"r²SCAN+rVV10": 4.07, "HSE06-D3(BJ)": 4.86}, "band_edges_from_the_vacuum_eV": {"r²SCAN+rVV10": {"highest_filled": -5.47, "lowest_empty": -1.4}, "HSE06-D3(BJ)": {"highest_filled": -6.12, "lowest_empty": -1.26}}, "dipole_e_Å": -0.02}, {"state": "the arriving gas", "is": "a molecule of COF₂", "lengths_Å": {"F99–C97": 1.32}, "stiff_vibrations_per_cm": [1967], "bonded_neighbours_Å": {"C97": "O98 1.17, F99 1.32, F100 1.32", "F99": "C97 1.32"}, "bader_charges_e": {"C97": 2.46, "F99": -0.65}, "homo_lumo_gap_eV": {"r²SCAN+rVV10": 7.49, "HSE06-D3(BJ)": 9.05}}, {"state": "the path's start", "is": "a minimum", "energy_eV": -1.54, "lengths_Å": {"F99–C97": 1.55, "Mg65–F99": 1.99, "O81–C97": 1.4}, "stiff_vibrations_per_cm": [1573], "bonded_neighbours_Å": {"Mg65": "F99 1.99, O96 2.00, O84 2.12, O93 2.13, O49 2.13, O81 2.25, C97 2.66", "O81": "C97 1.40, Mg69 2.15, Mg70 2.24, Mg65 2.25, Mg66 2.33, Mg33 2.43", "C97": "O98 1.23, O81 1.40, F100 1.41, F99 1.55, Mg66 2.52, Mg65 2.66", "F99": "C97 1.55, Mg65 1.99"}, "bader_charges_e": {"Mg65": 1.68, "O81": -1.41, "C97": 2.27, "F99": -0.66, "sum over the atoms from the gas": -0.4}, "gap_eV": {"r²SCAN+rVV10": 4.16, "HSE06-D3(BJ)": 4.94}, "dipole_e_Å": -0.66, "other_bonds_since_the_reactants": "Mg65–C97, Mg66–C97 and Mg66–O98 formed"}, {"state": "the saddle", "is": "a saddle", "energy_eV": -0.78, "lengths_Å": {"F99–C97": 3.29, "Mg65–F99": 1.93, "O81–C97": 1.3}, "stiff_vibrations_per_cm": [1314, 1770], "bonded_neighbours_Å": {"Mg65": "F99 1.93, O96 1.98, O84 2.15, O93 2.17, O49 2.36, O81 2.42", "O81": "C97 1.30, Mg69 2.19, Mg70 2.34, Mg65 2.42, Mg66 2.48", "C97": "O98 1.21, O81 1.30, F100 1.33, Mg66 2.61", "F99": "Mg65 1.93, Mg68 2.29"}, "bader_charges_e": {"Mg65": 1.69, "O81": -1.42, "C97": 2.37, "F99": -0.89, "sum over the atoms from the gas": -0.42}, "gap_eV": {"r²SCAN+rVV10": 3.84, "HSE06-D3(BJ)": 4.77}, "dipole_e_Å": -0.69, "other_bonds_since_the_reactants": "Mg66–C97, Mg66–O98 and Mg68–F99 formed, and Mg33–O81 parted"}, {"state": "the path's end", "is": "a minimum", "energy_eV": -0.79, "lengths_Å": {"F99–C97": 3.51, "Mg65–F99": 1.99, "O81–C97": 1.3}, "stiff_vibrations_per_cm": [1314, 1772], "bonded_neighbours_Å": {"Mg65": "O96 1.97, O84 2.12, O93 2.19, O49 2.38, O81 2.45, F99 1.99", "O81": "C97 1.30, Mg69 2.19, Mg70 2.35, Mg65 2.45, Mg66 2.48", "C97": "O98 1.21, O81 1.30, F100 1.33, Mg66 2.61", "F99": "Mg65 1.99, Mg68 2.10"}, "bader_charges_e": {"Mg65": 1.69, "O81": -1.42, "C97": 2.37, "F99": -0.89, "sum over the atoms from the gas": -0.43}, "gap_eV": {"r²SCAN+rVV10": 3.85, "HSE06-D3(BJ)": 4.78}, "dipole_e_Å": -0.64, "other_bonds_since_the_reactants": "Mg66–C97, Mg66–O98 and Mg68–F99 formed, and Mg33–O81 parted"}]}, "structures": {"about": "Positions in Å of the reacting groups and the atoms that hold them, with the vacuum along +z. The minima and saddles are r²SCAN+rVV10's. The slab is periodic in its plane, so two bonded atoms may be printed a cell apart.", "the path's start": "Mg33 13.31 13.34 8.05; O49 11.87 11.87 8.15; Mg65 11.75 11.75 10.27; Mg66 11.75 14.94 10.36; Mg68 11.85 8.87 10.18; Mg69 14.89 11.78 10.25; Mg70 14.89 14.91 10.21; O81 13.38 13.29 10.48; O84 13.35 10.35 10.20; O93 10.35 13.34 10.20; O96 10.34 10.34 10.21; C97 13.10 13.42 11.85; O98 12.52 14.44 12.22; F99 12.28 12.15 12.15; F100 14.28 13.05 12.52", "the saddle": "Mg33 13.31 13.32 8.00; O49 11.87 11.88 8.14; Mg65 11.70 11.61 10.48; Mg66 11.71 14.94 10.33; Mg68 11.84 8.98 10.46; Mg69 14.91 11.74 10.21; Mg70 14.94 14.94 10.17; O81 13.46 13.25 10.82; O84 13.42 10.38 10.12; O93 10.39 13.32 10.26; O96 10.24 10.33 10.09; C97 13.15 13.59 12.04; O98 12.30 14.39 12.35; F99 11.82 10.57 12.10; F100 13.90 12.99 12.96", "the path's end": "Mg33 13.31 13.32 8.00; O49 11.87 11.88 8.14; Mg65 11.70 11.57 10.49; Mg66 11.71 14.94 10.33; Mg68 11.83 8.96 10.50; Mg69 14.92 11.74 10.21; Mg70 14.94 14.94 10.17; O81 13.46 13.25 10.84; O84 13.43 10.40 10.12; O93 10.39 13.31 10.27; O96 10.23 10.34 10.08; C97 13.15 13.60 12.05; O98 12.29 14.39 12.36; F99 11.80 10.36 12.06; F100 13.91 13.01 12.98"}, "notes_on_the_results": {"doubts": ["The path starts from an adduct, with O81–C97 formed already. No saddle was located for that, and any adsorption energy may be an adduct's.", "At the saddle none of the step's own bonds is clearly forming or breaking: each is either well beyond a bond's length or little changed by the unstable mode, in which F99 moves most. So it's either a very loose saddle or that of another motion on the way, such as a group's turning. Values that rest on it are this path's, and a better path may lie lower.", "DFT also followed a path whose top lies 0.68 eV lower. It was passed over for a side reaction or for its product, so there may be an easier way."]}, "run_times": ["search for the step's paths with the learned potential PET-MAD and D3(BJ) (100 atoms): 1,644 s on 16 vCPUs (AMD EPYC).", "starts for a second search with the learned potential PET-MAD and D3(BJ) (100 atoms): 345 s on 8 vCPUs (AMD EPYC).", "searches for saddles and their ends with a learned potential, and not DFT (100 atoms): 35 s on one shared H100.", "single points on a second search's paths with the learned potential PET-MAD and D3(BJ) (100 atoms): 65 s on 4 vCPUs (AMD EPYC).", "r²SCAN+rVV10 relaxation in VASP, with the learned potential PET-MAD choosing the steps (96 atoms): 263 s on 16 vCPUs (Intel Xeon).", "r²SCAN+rVV10 single point in VASP, after a rough start in RPBE, 5 runs (96 to 100 atoms): 183 to 350 s each on 32 vCPUs (AMD EPYC).", "r²SCAN+rVV10 relaxation of a molecule in VASP, with the learned potential PET-MAD choosing the steps (4 atoms): 619 s on 8 vCPUs (AMD EPYC).", "r²SCAN+rVV10 single point of a molecule in VASP, after a rough start in RPBE (4 atoms): 80 s on 8 vCPUs (AMD EPYC).", "r²SCAN+rVV10 search for saddles and their ends in VASP, with the learned potential PET-MAD choosing the steps (100 atoms): 6,480 s on 32 vCPUs (AMD EPYC).", "r²SCAN+rVV10 relaxation in VASP, with the learned potential PET-MAD choosing the steps (100 atoms): 471 s on 32 vCPUs (Intel Xeon).", "rev-vdW-DF2 single point of a molecule in VASP, after a rough start in RPBE (4 atoms): 43 s on 8 vCPUs (AMD EPYC).", "RPBE single point of a molecule in VASP, after a rough start in RPBE (4 atoms): 26 s on 8 vCPUs (AMD EPYC).", "HSE06-D3(BJ) single point of a molecule in VASP, after a rough start in RPBE (4 atoms): 36 s on 8 vCPUs (AMD EPYC).", "rev-vdW-DF2 single point in VASP, after a rough start in RPBE, 4 runs (96 to 100 atoms): 202 to 273 s each on 16 vCPUs (AMD EPYC, Intel Xeon).", "RPBE single point in VASP, after a rough start in RPBE, 4 runs (96 to 100 atoms): 139 to 239 s each on 16 vCPUs (AMD EPYC).", "HSE06-D3(BJ) single point in VASP, after a rough start in RPBE, 4 runs (96 to 100 atoms): 163 to 365 s each on 32 vCPUs (AMD EPYC, Intel Xeon).", "r²SCAN+rVV10 force constants by finite differences in VASP, 4 runs (96 to 100 atoms): 2,661 to 4,607 s each on 32 vCPUs (AMD EPYC).", "r²SCAN+rVV10 force constants by finite differences in VASP (4 atoms): 555 s on 8 vCPUs (AMD EPYC)."]}